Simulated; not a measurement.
{"formula": "C12H12MnN10O2S2", "space_group": "P2_1/c", "property": "magnetic ground state among collinear orders", "method": {"name": "r²SCAN+rVV10", "program": "dft", "known_error": "On insulators without a U in our tests, it told rightly whether a magnet has a net moment or is an antiferromagnet in 124 of 135, missed measured ordered moments by 0.4 μB on average, and gave an order to 9 of 22 that really have none. Its competing phases and elements may have used any of our builds. Put on one zero, their energies agreed within 0.13 meV per atom in nine of ten, but about one magnetic run in fifty ended in another state."}, "notes": ["The moments are spins alone, and a site's is that within a sphere whose radius is about 0.4 of its atom's shortest bond.", "Without a U, the gap in r²SCAN+rVV10 of a compound with moments on an open d shell can be several times too narrow."], "caution": "Some of these results are doubtful; see the notes after them.", "values": {"magnetic_order": "antiferromagnetic", "kind_of_order_is_decided_in_this_method": false, "net_moment_μB_per_formula_unit": 0.0, "site_moments_μB": {"Mn": [4.2, -4.2]}, "list_of_orders": [{"order": "the ground state's order (spins opposed in all of the Mn–Mn pairs at 8.06 Å and none at 8.08 Å)", "energy_meV_per_magnetic_atom": -0.2}, {"order": "spins opposed in none of the Mn–Mn pairs at 8.06 Å and all at 8.08 Å", "energy_meV_per_magnetic_atom": -0.1}, {"order": "spins opposed in half of the Mn–Mn pairs at 8.06 Å and all at 8.08 Å", "energy_meV_per_magnetic_atom": -0.1}, {"order": "spins opposed in half of the Mn–Mn pairs at 8.06 Å and none at 8.08 Å", "energy_meV_per_magnetic_atom": -0.1}, {"order": "parallel spins", "energy_meV_per_magnetic_atom": 0}]}, "structure": {"cell": {"a": 8.078, "b": 12.871, "c": 9.707, "beta": 121.21}, "sites": [["Mn", "2a", 0, 0, 0], ["C", "4e", 0.0973, 0.1457, 0.7821], ["C", "4e", 0.129, 0.5448, 0.8749], ["C", "4e", 0.1851, 0.6114, 0.1252], ["C", "4e", 0.3212, 0.6649, 0.5171], ["C", "4e", 0.3302, 0.5395, 0.1988], ["C", "4e", 0.3658, 0.0285, 0.6036], ["O", "4e", 0.2102, 0.1218, 0.148], ["N", "4e", 0.0116, 0.5664, 0.7186], ["N", "4e", 0.0601, 0.1766, 0.6382], ["N", "4e", 0.0845, 0.6118, 0.9626], ["N", "4e", 0.2354, 0.6004, 0.5412], ["N", "4e", 0.2673, 0.0268, 0.4438], ["H", "4e", 0.1586, 0.1923, 0.1352], ["H", "4e", 0.2119, 0.181, 0.8912], ["H", "4e", 0.1483, 0.6691, 0.1862], ["H", "4e", 0.2703, 0.1061, 0.2625], ["H", "4e", 0.419, 0.5368, 0.3286], ["H", "4e", 0.4807, 0.0855, 0.6619], ["S", "4e", 0.4372, 0.7528, 0.4805]], "relaxed_in": "r²SCAN+rVV10", "starting_structure": "a measured one from the Crystallography Open Database"}, "ground_state": {"method": "r²SCAN+rVV10", "program": "dft", "energy_above_hull_meV_per_atom": 224}, "notes_on_the_results": {"notes": ["By their coarse meshes of k-points, the list's energies can be several meV off.", "Its volume ends 7% smaller and its cell's a ends 7% shorter than in the measured structure from which it began. The calculation leaves out thermal and zero-point expansion.", "The magnetic order is undecided, since the lowest states are too close to rank with confidence. One of them has a net moment of 5.0 μB per formula unit, and the values are for another. Spins are opposed in all of the Mn–Mn pairs at 8.06 Å and in none at 8.08 Å. The spins form alternating (010) layers, 6.4 Å apart. With its spins parallel, the net moment is 5.00 μB per formula unit, which counts the spin outside the spheres too. The spins lie 8.1 Å or more apart and hardly couple, so they would be paramagnetic at all but the lowest temperatures.", "This is the lowest state found from 11 collinear starts. The list's distances and energies, per Mn, are from rougher runs with fewer k-points, on the structure relaxed from parallel spins. With the full k-points, and relaxed only where that promised a gain, this state lies 0.2 meV per Mn below parallel spins. Relaxing this order promised next to no gain, so its structure is the one to which the parallel start relaxed. The list leaves out further states, from −0.1 up."]}}